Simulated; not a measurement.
{"formula": "KSn", "space_group": "I4_1/acd", "property": "Bader charges", "method": {"name": "r²SCAN, with Bader's analysis of the density", "program": "our DFT code", "known_error": "In our tests on over 100 crystals, our DFT code's and VASP's mean charges of an element differed by 0.01 e in the median, and by about 0.3 e at most, in perchlorates, where our DFT code's match a calculation with all the electrons."}, "notes": ["A Bader charge is not an oxidation state: in a salt it's usually smaller, and in an alloy it also counts how the atoms share the space.", "Our own script averages the atoms' charges, and gives any maximum of the density on a bond between two like atoms of a non-metal or metalloid to those atoms.", "The values leave out spin–orbit coupling."], "values": {"mean_charges_e": {"K": 0.75, "Sn": -0.75}, "mean_basin_volumes_Å3": {"K": 26.0, "Sn": 50.7}}, "structure": {"origin_choice": 2, "cell": {"a": 11.439, "c": 18.75}, "sites": [["K", "16e", 0.1367, 0, 0.25], ["K", "16f", 0.123, 0.373, 0.125], ["Sn", "32g", 0.0656, 0.1381, 0.4307]], "relaxed_in": "r²SCAN", "starting_structure": "a measured one from the Crystallography Open Database"}, "ground_state": {"method": "r²SCAN", "program": "our DFT code", "energy_above_hull_meV_per_atom": 0, "magnetic_order": "none"}, "notes_on_the_results": {"notes": ["The remaining notes are on the crystal's structure and ground state.", "At its size, the gap in r²SCAN is typically 20 to 40% too narrow, by our tests, and can be under half the real one."]}, "run_times": {"this_property": ["Our DFT code, r²SCAN single point with Bader charges (32 atoms, 32 k-points): 25 s on 16 vCPUs (AMD EPYC)."]}}